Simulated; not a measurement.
{"formula": "EuCuO2", "space_group": "R-3m", "property": "magnetic ordering temperature, exchange couplings and magnons", "method": {"name": "r²SCAN+U (U = 3 eV on Cu and 5.4 eV on Eu) linear response, with a classical Monte Carlo", "program": "The DFT code and UppASD 6.0.2", "known_error": "Our tests had too few crystals with such spins to give its error."}, "notes": ["These values belong to the calculated collinear order, which may well not be the real one, and another order would have others.", "The spins are turned slightly, with all the electrons free to relax, and the energy is mapped on E = −Σ J e·e over pairs of unit vectors, so a positive J favours parallel spins.", "The response is on a k-mesh of 256 points, with 52 empty bands and a smearing of 0.05 eV.", "The Curie–Weiss temperature is much rougher than an ordering temperature, and can have the wrong sign where couplings compete.", "The remaining notes are on the crystal's structure and ground state.", "r²SCAN can make the volume of a compound of divalent Eu 5% too small. It also binds trivalent Eu too weakly, by about 0.6 eV for each Eu atom beyond its usual error, in our test against measurement.", "r²SCAN+U can choose the wrong magnetic order, or give one to a crystal that really has none."], "caution": "Some of these results are doubtful; see the notes after them.", "structure": {"cell": {"a": 3.651, "c": 16.978}, "sites": [["Eu", "3a", 0, 0, 0], ["Cu", "3b", 0, 0, 0.5], ["O", "6c", 0, 0, 0.3934]], "relaxed_in": "r²SCAN+U (U = 3 eV on Cu)", "starting_structure": "a measured one from the Crystallography Open Database"}, "values": {"curie_temperature_K": null}, "ground_state": {"method": "r²SCAN+U", "program": "dft", "energy_above_hull_meV_per_atom": 0, "magnetic_order": "ferromagnetic", "kind_of_order_is_decided_in_this_method": false}, "notes_on_the_results": {"notes": ["None of the figures below is given as a value, since its Eu has the moment of the trivalent ion, whose real orbital moment cancels its spin, so that the real crystal may lack the model's spins on Eu.", "In this calculation it is an insulator. Its spins are Eu 6.00 μB, with what they induce around them.", "The chief couplings in meV, each with the first atom's number of such neighbours: Eu–Eu +0.01 (6 at 3.65 Å), −0.04 (6 at 6.04 Å), +0.01 (6 at 7.06 Å).", "All of one atom's couplings add up to: Eu −0.06 meV. The model fades them out between 7 and 14 Å, and each sum is of the faded ones, though the chief couplings are given whole. Couplings that aren't listed change these sums markedly.", "Cooled in UppASD, the model ends in another collinear order, 0.17 meV per spin below this order. In that state the Eu–Eu pairs at 6.04 Å that are parallel in this order have a mean cosine of −1.00, and the Eu–Eu pairs at 7.06 Å that are parallel in this order have a mean cosine of −1.00.", "In a classical Monte Carlo (UppASD) the cooled state orders at 0.84 K, against 1.1 K in mean field. That state isn't the collinear order that was calculated. Couplings from small turns may not hold so far from the calculated order, so they suggest only that turning some spins would lower it. The Curie–Weiss temperature is −0.25 K.", "In our tests this response put near neighbours' couplings up to about 4 meV too far in favour of the order that it started from. With couplings as weak as these, that can decide whether the order is stable, and raise its temperature and its magnons' energies and speeds.", "The remaining notes are on the crystal's structure and ground state.", "Its Eu has a moment of about 6 μB, which marks it as trivalent, or nearly so. The real trivalent ion has no moment in its ground state, since its orbital moment, which is left out here, cancels its spin. r²SCAN+U also puts its one empty majority-spin 4f level at or just above the Fermi level, which closes any real gap or makes it far too narrow.", "The magnetic order is undecided, since the lowest states are too close to rank with confidence.", "The gap depends on the order: in r²SCAN+U and on the same k-points, another state, with opposed spins and no net moment, has a gap of 0.28 eV.", "r²SCAN puts europium's filled 4f states too high, which often closes a gap, and then makes its magnetic order unreliable. In that functional the crystal's electrons nearly fill whole bands, so the real one may well be a semiconductor."]}, "run_times": {"this_property": ["r²SCAN+U single point (4 atoms, 256 k-points, spin-polarised, light settings): 4 s on 4 vCPUs (AMD EPYC).", "r²SCAN+U single point with exchange couplings (4 atoms, 256 k-points, spin-polarised): 41 s on 16 vCPUs (AMD EPYC).", "UppASD, classical Heisenberg Monte Carlo temperature scan with the model's ground state (1 spin and 87 couplings per cell, supercells of some thousands of spins): 36 s on 16 vCPUs (Intel Xeon).", "Together these used 21 vCPU-minutes."]}}